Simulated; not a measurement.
{"formula": "Pd8Te", "space_group": "I4/mmm", "property": "vacancy", "of": {"defect": "Te vacancy", "charge": 0}, "method": {"name": "r²SCAN supercell, relaxed in a fixed cell", "program": "dft", "known_error": "In 25 pure metals the vacancy's energy was 0.3 eV from the measured one on average and up to 1.1 eV off; no alloy or metallic compound was checked, and of magnetic compounds only two oxides, whose O vacancies were 0.3 and 0.9 eV too high."}, "notes": ["It is in a supercell of 54 atoms that repeats every 9.3 Å.", "In the compound the chemical potential of Te is at most its element's, and wherever it is lower, the vacancy costs less by as much.", "The values leave out spin–orbit coupling."], "caution": "Some of these results are doubtful; see the notes after them.", "structure": {"cell": {"a": 8.32, "c": 4.049}, "sites": [["Pd", "8h", 0.3314, 0.3314, 0], ["Pd", "8i", 0.3343, 0, 0], ["Te", "2a", 0, 0, 0]], "relaxed_in": "r²SCAN", "starting_structure": "a calculated one from the Alexandria database"}, "values": {"formation_energy_with_its_atom_put_in_its_element_eV": 2.49, "the_same_with_no_atom_moved_eV": 2.71, "element_as": "trigonal Te (space group P3_121)", "change_of_net_moment_muB": 0.0}, "ground_state": {"method": "r²SCAN", "program": "dft", "energy_above_hull_meV_per_atom": 12, "magnetic_order": "none"}, "notes_on_the_results": {"notes": ["Relaxing moves the nearest atoms: 12 Pd by 0.05 Å inwards on average.", "One Pd lies 6.4 Å away, about as far as the supercell reaches, yet its bond to one Te, which is 4.0 Å from the defect, goes from 2.83 to 2.94 Å. So the distortion may be that of the defect and its copies together, and a lone one's may differ. A learned potential (PET-OMat) gave DFT its first guess, and found no other low minimum by pushing the atoms around this vacancy."]}, "run_times": {"this_property": ["The learned potential PET-OMat, relaxations of a supercell with a vacancy (53 atoms, 1 defect position): 32 s on 16 vCPUs (AMD EPYC).", "r²SCAN relaxation in a fixed cell, 2 runs (24 k-points): 26 s (54 atoms, 4 steps) and 64 s (53 atoms, 3 steps) on 16 vCPUs.", "r²SCAN single point, 4 runs (53 atoms): from 41 s (24 k-points) to 3.9 min (175 k-points) on 16 vCPUs (Intel Xeon), summing to 6.8 min.", "r²SCAN single point, 2 runs (9 atoms): 16 s (144 k-points) and 77 s (1,050 k-points) on 4 vCPUs (AMD EPYC 9R45).", "Together these used 2.5 vCPU-hours.", "Its runs, timed or not, include those on the perfect crystal, but not any shared ones behind its element's energy."]}}